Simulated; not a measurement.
{"formula": "NbNiS2", "space_group": "P2_1/c", "property": "band gap", "method": {"name": "HSE06, without phonons or spin–orbit coupling", "program": "dft", "known_error": "In our tests HSE06 closed several narrow gaps, of up to 0.3 eV, and an optical one of 0.75 eV. A zero can also be false where the real crystal has a lower symmetry."}, "notes": ["The calculation keeps the crystal's symmetry, so it could miss a gap that needs orbitals or charges to order, or atoms to pair."], "caution": "The crystal's structure or ground state is in some doubt; see the notes after the results.", "values": {"band_gap_eV": 0.0}, "structure": {"cell": {"a": 7.308, "b": 5.907, "c": 7.641, "beta": 122.61}, "sites": [["Ni", "4e", 0.1499, 0.1372, 0.0787], ["Nb", "4e", 0.0341, 0.5241, 0.2084], ["S", "4e", 0.2007, 0.7464, 0.5687], ["S", "4e", 0.3156, 0.2365, 0.416]], "relaxed_in": "r²SCAN+rVV10", "starting_structure": "a calculated one from the Alexandria database"}, "ground_state": {"method": "r²SCAN+rVV10", "program": "dft", "energy_above_hull_meV_per_atom": 167, "band_gap_eV": 0.0, "magnetic_order": "none"}, "notes_on_the_results": {"notes": ["The valence and conduction bands overlap, by at least 0.03 eV.", "The remaining notes are on the crystal's structure and ground state.", "The ground state's bands, in r²SCAN+rVV10, touch or overlap only slightly, and that functional can close a real gap."]}, "run_times": {"this_property": ["HSE06 single point with band energies (16 atoms, 75 k-points, bands at 15 k-points): 49 s on 16 vCPUs (AMD EPYC).", "HSE06 single point (16 atoms, 75 k-points): 90 s on 16 vCPUs (Intel Xeon).", "Together these used 37 vCPU-minutes."]}}